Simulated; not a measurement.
{"guest": "Hf", "face": "Ir(211)", "about": "Hf in place of Ir, from the face inwards. That bears on whether it gathers at the face of a growing film of Ir, or is buried in it. The face was cut from the crystal with a = 3.86 Å. It has (111) terraces three atoms wide, between (100) steps.", "method": "Plane-wave PAW DFT in VASP 6.6.1, with its usual datasets at 450 eV. rev-vdW-DF2 made the structures, from the proposals of the learned potential PET-MAD. RPBE, BEEF-vdW and r²SCAN+rVV10 are single points on those, with all lengths scaled to each one's own lattice. The face is an ideal one, in a small cell with no other defect, and energies are electronic unless they say otherwise. The slab is Ir56, 10.1 Å thick with its lowest 16 atoms held, in a cell of 0.73 nm² by 23.7 Å. Its k-mesh is 3×3 for structures and 4×4 shifted for energies, which are extrapolated from a Gaussian smearing of 0.2 eV, and have a dipole correction. The slab's runs have no spin, and each state was tested for a magnet from one start in rev-vdW-DF2. Against rev-vdW-DF2's, lengths are +0.7% in RPBE, +0.6% in BEEF-vdW, -0.4% in r²SCAN+rVV10. The guest is counted from solid Hf, and the atom that it replaces from solid Ir.", "search": "One Ir atom was replaced in each of 4 of its planes. At each site, PET-MAD relaxed 32 starts up to 1.5 Å off the site, and DFT the lowest one or two that stayed within 2.4 Å of it and left the other atoms on theirs. Any structure in which whole planes of the film had slid was set aside, even if lower, since these values are for the unfaulted film. The guest may be lower between the atoms, on top of the face, or where a neighbour has filled the site, none of which is sought here, and nor is any barrier.", "known_errors": ["Our check against measurements, mostly quoted ones, had only lone atoms in pure metals, with no halogen and only two on a lattice site. It added the interstitials' zero-point energies. For the deepest H's energy against the enthalpy of solution in the bulk, in 14 cases (H), rev-vdW-DF2 was off by a mean 0.11 eV (24% of their mean size), and by 21% in the changes between them, which met our mark. The first figure is 42% in RPBE, 52% in BEEF-vdW and 23% in r²SCAN+rVV10. For the face's state against the deepest, beside the enthalpy of segregation, in 15 cases (C, S, Si and H), rev-vdW-DF2 was off by a mean 0.29 eV (23% of their mean size), and by 56% in the changes between them, which missed our mark. The first figure is 25% in RPBE, 25% in BEEF-vdW and 30% in r²SCAN+rVV10. Those on a lattice site were off by 0.70 eV (50%) and 0.75 eV (79%), against measurements that we had marked beforehand as weak.", "In random samples, the differences between a case's states and tops moved by a mean 0.01 eV (1% of their mean size) and at most 0.10 eV, in 174 cases, with two more k-points each way in rev-vdW-DF2. Lone atoms' formation energies then moved by a mean 0.01 eV (1% of their mean size) and at most 0.14 eV, in 171 cases. The Bader charges' grid wasn't tested.", "Our DFT code, a second code with its own datasets, differed on the energies between states and tops by a mean 0.02 eV (1% of their mean size) and at most 0.14 eV, in 122 cases, and in r²SCAN+rVV10 by a mean 0.02 eV (1% of their mean size) and at most 0.15 eV, in 122 cases. It didn't repeat the formation energies.", "On lattice sites, a larger slab moved those differences in rev-vdW-DF2 by a mean 0.11 eV (13% of their mean size) and at most 0.53 eV, in 18 cases, and the formation energies by a mean 0.09 eV (5% of their mean size) and at most 0.59 eV, in 20 cases.", "Between the atoms, a larger slab moved those differences in rev-vdW-DF2 by a mean 0.08 eV (4% of their mean size) and at most 0.37 eV, in 9 cases, and the formation energies by a mean 0.05 eV (4% of their mean size) and at most 0.20 eV, in 9 cases.", "With three times the starts, on the same potential, 1 of 119 states and 1 of 15 tops were new or over 0.05 eV lower."], "sites": [{"site_under_the_outermost_atoms_Å": 0.0, "the_guest_lies": "in the site", "formation_energy_eV": {"rev-vdW-DF2": -2.92, "RPBE": -2.67, "BEEF-vdW": -2.67, "r²SCAN+rVV10": -3.09, "range": "0.42 eV, 15% of their mean size", "signs": "agree"}, "energy_over_that_at_4.6_Å_eV": {"rev-vdW-DF2": -0.65, "RPBE": -0.53, "BEEF-vdW": -0.44, "r²SCAN+rVV10": -0.63, "range": "0.21 eV, 37% of their mean size", "signs": "agree"}, "in_rev-vdW-DF2": {"move_off_the_site_Å": 0.24, "height_over_the_clean_face's_outermost_atoms_Å": 0.19, "nearest_neighbours_Å": {"Ir": [2.68, 2.73, 2.73, 2.81, 2.81, 2.83, 2.83]}, "bader_charge_e": 1.54, "largest_move_of_a_film_atom_Å": 0.08, "it_and_its_neighbours_Å": "Hf 0.00 0.00 0.19; Ir 1.69 -1.38 -1.37; Ir -0.89 -1.01 -2.19; Ir 0.81 1.08 -2.19; Ir -1.91 -2.06 0.02; Ir 1.63 2.28 0.02; Ir -0.94 2.52 -0.71; Ir -2.65 0.42 -0.71"}}, {"site_under_the_outermost_atoms_Å": 0.7, "the_guest_lies": "in the site", "formation_energy_eV": {"rev-vdW-DF2": -3.04, "RPBE": -2.85, "BEEF-vdW": -2.88, "r²SCAN+rVV10": -3.27, "range": "0.42 eV, 14% of their mean size", "signs": "agree"}, "energy_over_that_at_4.6_Å_eV": {"rev-vdW-DF2": -0.78, "RPBE": -0.71, "BEEF-vdW": -0.65, "r²SCAN+rVV10": -0.82, "range": "0.17 eV, 23% of their mean size", "signs": "agree"}, "in_rev-vdW-DF2": {"move_off_the_site_Å": 0.25, "height_over_the_clean_face's_outermost_atoms_Å": -0.47, "nearest_neighbours_Å": {"Ir": [2.67, 2.67, 2.77, 2.77, 2.8, 2.8, 2.85, 2.85, 2.88]}, "bader_charge_e": 1.65, "largest_move_of_a_film_atom_Å": 0.07, "it_and_its_neighbours_Å": "Hf 0.00 0.00 -0.47; Ir 2.60 -0.33 0.04; Ir 0.85 -2.48 0.04; Ir -0.85 2.47 -1.41; Ir -2.59 0.34 -1.41; Ir 1.81 2.12 -0.69; Ir -1.72 -2.20 -0.69; Ir 0.87 1.03 -2.97; Ir -0.84 -1.06 -2.97; Ir 1.77 -1.45 -2.22"}}, {"site_under_the_outermost_atoms_Å": 2.2, "the_guest_lies": "in the site", "formation_energy_eV": {"rev-vdW-DF2": -2.84, "RPBE": -2.72, "BEEF-vdW": -2.81, "r²SCAN+rVV10": -3.08, "range": "0.36 eV, 13% of their mean size", "signs": "agree"}, "energy_over_that_at_4.6_Å_eV": {"rev-vdW-DF2": -0.57, "RPBE": -0.58, "BEEF-vdW": -0.58, "r²SCAN+rVV10": -0.63, "range": "0.06 eV, 10% of their mean size", "signs": "agree"}, "in_rev-vdW-DF2": {"move_off_the_site_Å": 0.08, "height_over_the_clean_face's_outermost_atoms_Å": -2.17, "nearest_neighbours_Å": {"Ir": [2.63, 2.63, 2.72, 2.74, 2.74, 2.75, 2.77, 2.77, 2.79, 2.79, 2.79, 2.79]}, "bader_charge_e": 1.65, "largest_move_of_a_film_atom_Å": 0.07, "it_and_its_neighbours_Å": "Hf 0.00 0.00 -2.17; Ir -0.92 -1.03 0.07; Ir 0.82 1.11 0.07; Ir -1.74 1.42 -0.64; Ir 1.75 2.11 -2.22; Ir -1.71 -2.14 -2.22; Ir 1.73 -1.42 -3.77; Ir -0.88 2.49 -3.02; Ir -2.61 0.36 -3.02; Ir 0.89 -2.52 -1.35; Ir 2.64 -0.36 -1.35; Ir 0.87 1.07 -4.60; Ir -0.87 -1.07 -4.60"}}, {"site_under_the_outermost_atoms_Å": 4.6, "the_guest_lies": "in the site", "formation_energy_eV": {"rev-vdW-DF2": -2.26, "RPBE": -2.14, "BEEF-vdW": -2.23, "r²SCAN+rVV10": -2.45, "range": "0.31 eV, 14% of their mean size", "signs": "agree"}, "in_rev-vdW-DF2": {"move_off_the_site_Å": 0.03, "height_over_the_clean_face's_outermost_atoms_Å": -4.57, "nearest_neighbours_Å": {"Ir": [2.74, 2.74, 2.74, 2.74, 2.74, 2.74, 2.74, 2.75, 2.76, 2.76, 2.76, 2.76]}, "bader_charge_e": 1.62, "largest_move_of_a_film_atom_Å": 0.07, "it_and_its_neighbours_Å": "Hf 0.00 0.00 -4.57; Ir -1.74 1.42 -2.99; Ir 0.90 1.03 -2.19; Ir -0.83 -1.09 -2.19; Ir -0.85 -1.08 -6.94; Ir 0.88 1.04 -6.94; Ir -2.60 0.35 -5.36; Ir -0.86 2.48 -5.36; Ir 1.75 -1.43 -6.14; Ir 2.61 -0.36 -3.76; Ir 0.88 -2.49 -3.76; Ir -1.73 -2.15 -4.57; Ir 1.76 2.13 -4.57"}}], "run_times": ["rev-vdW-DF2 single points on a crystal at several volumes in VASP, 2 runs (1 to 2 atoms): 280 to 359 s each on 16 vCPUs (AMD EPYC, Intel Xeon).", "RPBE single points on a crystal at several volumes in VASP, 2 runs (1 to 2 atoms): 35 to 37 s each on 16 vCPUs (AMD EPYC).", "BEEF-vdW single points on a crystal at several volumes in VASP, 2 runs (1 to 2 atoms): 226 to 448 s each on 16 vCPUs (AMD EPYC, Intel Xeon).", "r²SCAN+rVV10 single points on a crystal at several volumes in VASP, 2 runs (1 to 2 atoms): 80 to 334 s each on 16 vCPUs (AMD EPYC, Intel Xeon).", "a search with the learned potential PET-MAD, 5 runs (56 atoms): 45 to 191 s each on 16 vCPUs (AMD EPYC, Intel Xeon).", "rev-vdW-DF2 relaxation of a slab in VASP, with the learned potential PET-MAD choosing the steps, 6 runs (56 atoms): 674 to 1,210 s each on 16 vCPUs (AMD EPYC).", "rev-vdW-DF2 single point on a slab in VASP, with Bader's charges by critic2, 5 runs (56 atoms): 588 to 1,254 s each on 16 vCPUs (AMD EPYC, Intel Xeon).", "RPBE, BEEF-vdW and r²SCAN+rVV10 single points on a slab in VASP, 5 runs (56 atoms): 1,641 to 3,772 s each on 16 vCPUs (AMD EPYC).", "rev-vdW-DF2 test for spin in VASP, 5 runs (56 atoms): 1,474 to 2,253 s each on 16 vCPUs (AMD EPYC, Intel Xeon)."]}